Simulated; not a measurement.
{"formula": "BaRh2In5", "space_group": "Immm", "property": "electric field gradients and quadrupole couplings", "method": {"name": "r²SCAN", "program": "dft", "known_error": "In our tests on 74 crystals, 83 quadrupole couplings of various elements lay typically 10% from the measured ones, and within 25% four times in five, though small ones can be far off."}, "notes": ["The gradients are for atoms at rest. Vzz is the tensor's principal value of largest size. A coupling is the size of eQVzz/h, for the isotope's tabulated quadrupole moment Q (Stone, IAEA, INDC(NDS)-0833, 2021). A site's number counts its element's sites in the structure's order.", "Spin–orbit coupling is left out, which can move the gradients at and beside In. In our tests it moved some heavy elements' by next to nothing, and Bi's in Bi₂Se₃ by over half."], "caution": "Some of these results are doubtful; see the notes after them.", "structure": {"cell": {"a": 4.42, "b": 7.799, "c": 11.217}, "sites": [["Ba", "2a", 0, 0, 0], ["Rh", "4j", 0.5, 0, 0.2708], ["In", "2d", 0.5, 0, 0.5], ["In", "8l", 0, 0.1969, 0.3415]], "relaxed_in": "r²SCAN", "starting_structure": "a calculated one from the Alexandria database"}, "values": {"sites": {"Ba": {"Vzz_1e21_V_per_m2": 8.08, "asymmetry": 0.0, "isotope": "137Ba", "quadrupole_coupling_size_MHz": 46.1, "highest_NQR_line_MHz": 23.1}, "Rh": {"Vzz_1e21_V_per_m2": -1.94, "asymmetry": 0.48}, "In1": {"Vzz_1e21_V_per_m2": -26.9, "asymmetry": 0.12, "Vzz_axis": "along c (towards a neighbouring Rh)", "isotope": "115In", "quadrupole_coupling_size_MHz": 501, "highest_NQR_line_MHz": 83.5}, "In2": {"Vzz_1e21_V_per_m2": 9.74, "asymmetry": 0.76, "Vzz_axis": "along c", "isotope": "115In", "quadrupole_coupling_size_MHz": 182, "highest_NQR_line_MHz": 28.9}}}, "ground_state": {"method": "r²SCAN", "program": "dft", "energy_above_hull_meV_per_atom": 23, "magnetic_order": "none"}, "notes_on_the_results": {"notes": ["By Löwdin's projections, In1's p orbital along the axis of Vzz holds 0.78 electrons, and the two across it 0.58 each on average; In2's p orbital along the axis of Vzz holds 0.62 electrons, and the two across it 0.69 each on average. These counts move charge from anions to cations, so they compare only between sites with like neighbours, and to about 0.03 electron. In our tests an imbalance of under 0.2 electron followed the gradient poorly.", "At Ba and Rh, a coarser mesh of k-points may change the gradient by up to a quarter, or by 0.04 × 10²¹ V/m² where it is small."]}, "run_times": {"this_property": ["r²SCAN single point with electric field gradients, 2 runs (8 atoms): 14 s (1,080 k-points) and 18 s (2,160 k-points) on 16 vCPUs (AMD EPYC).", "r²SCAN single point (8 atoms, 540 k-points): 36 s on 4 vCPUs (AMD EPYC).", "Together these used 11 vCPU-minutes."]}}